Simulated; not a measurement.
{"material": "amorphous Ti₆₂Ta₃₈ oxide", "family": "optical oxide films and glasses", "design": {"base": "Ta", "second": "Ti", "second_percent": 62, "third": null, "third_percent": 0, "fourth": null, "fourth_percent": 0}, "nominal_atomic_percent": {"O": 68.65, "Ta": 11.91, "Ti": 19.44}, "method": "One cell of this glass, which learned potentials quenched from the melt and DFT then relaxed. One cell's values scatter about the glass's. Springs kept the hot anions from pairing. So fast a quench leaves more disorder than a real glass has, and the composition may really crystallise or unmix. VASP then calculated the cells in r²SCAN+rVV10 at one k-point, without spin. A cell counts as relaxed if no force is over 0.15 eV/Å. A learned potential proposes how the ions follow a strain or a field, and directions in which it slides are pinned. That can leave one cell's modulus a fifth too high. The moduli are Voigt's averages, an upper bound. Neighbours are counted within 1.32 times the cation's usual distance to its three nearest anions, and their means are over the cations. The mean bond length averages each kind of bond's median. The formation energy is from the elements' crystals and molecules, whose runs had their own cutoff and k-meshes, with no correction. The electrons' responses are plain r²SCAN's. The spectrum is of independent electrons on a finer mesh, with the empty bands raised by HSE06's shift. Tauc's line is fitted where α is 30,000 to 200,000 per cm, and no gap is given where it ends well below the cells' lowest transitions. The index is at 633 nm, from ε∞ in a finite field, with that spectrum's dispersion.", "check_against_measurements": {"summary": "Against measurements on dense films and bulk glasses of oxides and oxynitrides, this method's mean error, and its root-mean-square error in a change, were: density 1% low and 5% (45 cases); Young's modulus 18% low and 21% (29 cases); index 1% high and 3% (34 cases); dielectric constant κ 3% low and 37% (76 cases); Tauc gap 13% low and 23% (31 cases, and 1 with no value). Over amorphous materials of all sorts, they were 1% high and 2% for 50 bond lengths, and 1% high and 13% for 53 coordination numbers. No formation energy or thermal conductivity was compared.", "properties": {"density": {"bar": "met", "least_change_taken_as_resolved": "12%"}, "Young's modulus": {"bar": "missed, with an error in a change of 21% (23% among films), against a bar of 11% and 64% for predicting no change", "least_change_taken_as_resolved": "26%"}, "refractive index": {"bar": "missed, with an error in a change of 4.1% among films, against a bar of 3.5% and 19% for predicting no change", "least_change_taken_as_resolved": "7%"}, "dielectric constant κ": {"bar": "missed, with an error in a change of 37% (45% among films), against a bar of 15% and 90% for predicting no change", "least_change_taken_as_resolved": "57%"}, "Tauc gap": {"bar": "missed, with an error in a change of 23%, against a bar of 9% and 39% for predicting no change", "least_change_taken_as_resolved": "26%"}, "mean bond length": {"bar": "missed, with an error in a change of 2.7% among films, against a bar of 2% and 22% for predicting no change", "least_change_taken_as_resolved": "4%"}, "mean coordination number": {"bar": "missed, with an error in a change of 13% (15% among films), against a bar of 10% and 69% for predicting no change", "least_change_taken_as_resolved": "17%"}}}, "atoms_in_the_cell": {"O": 70, "Ta": 12, "Ti": 20}, "density_g_per_cm3": 5.883, "youngs_modulus_gpa": 126.485, "mean_coordination": 5.781, "mean_bond_length_angstrom": 1.961, "formation_energy_ev_per_atom": -3.179, "static_dielectric_constant": 25.705, "refractive_index": 2.352, "tauc_gap_ev": 3.962, "bulk_modulus_gpa": 109.685, "shear_modulus_gpa": 48.358, "electronic_dielectric_constant": 5.231, "hse06_gap_between_levels_at_gamma_ev": 3.998, "failures": [], "structure_from_the_learned_potential": {"cubic_cell_side_angstrom": 10.648, "positions_angstrom": {"O": [[9.404, 8.694, 7.515], [6.008, 10.518, 9.369], [4.045, 3.052, 8.28], [2.254, 5.839, 4.888], [4.678, 6.067, 1.857], [6.846, 9.047, 7.349], [5.866, 2.171, 10.065], [5.797, 2.872, 4.957], [6.347, 5.016, 3.511], [8.838, 5.174, 4.987], [6.943, 1.108, 3.528], [7.916, 6.936, 7.054], [8.485, 9.646, 9.881], [9.859, 7.571, 5.016], [9.638, 8.165, 1.21], [2.108, 2.353, 3.339], [10.561, 1.16, 7.143], [6.155, 7.622, 9.282], [8.912, 6.874, 9.645], [4.372, 10.621, 1.701], [1.072, 10.502, 3.58], [3.117, 3.739, 0.087], [8.9, 9.512, 3.877], [6.096, 4.986, 6.476], [8.504, 3.027, 6.159], [0.872, 7.266, 3.127], [4.558, 10.275, 4.592], [7.932, 2.42, 0.573], [2.05, 9.727, 7.561], [0.265, 0.498, 9.527], [2.399, 0.799, 5.702], [4.134, 8.132, 6.907], [7.981, 0.037, 6.006], [4.416, 7.049, 4.063], [0.166, 4.513, 3.736], [4.533, 10.599, 7.375], [4.103, 8.724, 9.888], [9.917, 5.518, 1.616], [3.432, 5.247, 7.329], [9.851, 0.346, 1.528], [9.934, 3.45, 9.963], [7.829, 4.898, 0.603], [3.324, 7.986, 1.447], [8.428, 3.359, 3.011], [1.325, 7.056, 7.296], [0.628, 2.99, 5.491], [8.453, 1.444, 8.699], [0.067, 9.866, 5.841], [3.389, 0.523, 9.7], [1.351, 9.849, 1.038], [6.014, 8.828, 2.82], [9.88, 5.273, 7.574], [1.046, 5.477, 9.476], [9.809, 1.47, 4.048], [7.551, 4.212, 8.486], [3.353, 6.196, 9.804], [2.676, 4.722, 2.691], [0.371, 8.562, 9.423], [0.223, 2.736, 1.701], [6.67, 7.174, 1.102], [2.291, 8.513, 5.112], [1.414, 3.093, 8.514], [6.964, 7.777, 4.845], [2.415, 1.398, 1.106], [7.296, 10.648, 1.387], [6.027, 2.049, 7.28], [8.223, 6.759, 2.898], [4.987, 2.832, 2.248], [3.4, 3.484, 5.42], [5.536, 5.147, 10.146]], "Ta": [[3.199, 3.043, 1.834], [9.337, 3.633, 1.077], [6.202, 6.902, 3.13], [3.176, 9.929, 0.495], [2.676, 4.458, 9.029], [0.324, 9.912, 7.923], [8.229, 8.735, 5.771], [4.771, 6.931, 0.048], [0.652, 8.822, 4.319], [4.906, 3.591, 6.554], [8.103, 5.12, 6.874], [9.896, 6.167, 3.562]], "Ti": [[5.564, 10.472, 3.084], [6.459, 3.208, 3.39], [0.702, 1.096, 5.354], [10.234, 9.482, 0.25], [3.47, 9.971, 6.012], [0.912, 1.073, 2.088], [0.026, 6.569, 8.589], [7.346, 0.701, 10.398], [2.812, 6.781, 6.399], [7.783, 1.518, 7.02], [8.454, 6.694, 0.863], [6.751, 3.888, 10.062], [7.912, 8.24, 8.77], [4.776, 1.283, 8.83], [1.975, 4.001, 4.469], [8.548, 0.338, 2.942], [10.536, 2.148, 8.813], [5.194, 8.972, 8.191], [3.174, 6.656, 2.864], [9.548, 3.305, 4.582]]}}, "structure_relaxed_by_dft": {"cubic_cell_side_angstrom": 10.624, "positions_angstrom": {"O": [[9.391, 8.691, 7.494], [6.006, 10.501, 9.324], [4.045, 3.066, 8.288], [2.184, 5.805, 4.928], [4.637, 6.061, 1.837], [6.838, 9.013, 7.317], [5.855, 2.153, 10.077], [5.818, 2.893, 4.959], [6.309, 4.998, 3.467], [8.841, 5.159, 4.986], [6.931, 1.111, 3.515], [7.936, 6.925, 7.028], [8.471, 9.625, 9.85], [9.84, 7.547, 4.995], [9.604, 8.143, 1.238], [2.064, 2.334, 3.344], [10.534, 1.159, 7.126], [6.151, 7.625, 9.27], [8.887, 6.854, 9.628], [4.43, 10.596, 1.621], [1.097, 10.475, 3.583], [3.072, 3.728, 0.09], [8.877, 9.488, 3.881], [6.11, 5.009, 6.461], [8.487, 3.023, 6.162], [0.891, 7.239, 3.117], [4.508, 10.28, 4.548], [7.937, 2.371, 0.613], [2.055, 9.703, 7.552], [0.262, 0.515, 9.516], [2.402, 0.819, 5.721], [4.137, 8.117, 6.887], [7.965, 0.036, 5.988], [4.368, 7.009, 4.064], [0.162, 4.464, 3.69], [4.537, 10.584, 7.339], [4.086, 8.728, 9.832], [9.904, 5.508, 1.598], [3.463, 5.23, 7.298], [9.822, 0.34, 1.523], [9.872, 3.457, 9.911], [7.805, 4.866, 0.611], [3.338, 8.016, 1.425], [8.422, 3.364, 3.007], [1.339, 7.03, 7.312], [0.615, 2.992, 5.501], [8.423, 1.431, 8.681], [0.085, 9.851, 5.833], [3.362, 0.544, 9.639], [1.33, 9.82, 1.048], [5.982, 8.82, 2.84], [9.879, 5.239, 7.583], [1.036, 5.47, 9.534], [9.81, 1.463, 4.018], [7.529, 4.188, 8.481], [3.343, 6.209, 9.758], [2.665, 4.706, 2.713], [0.366, 8.541, 9.413], [0.277, 2.72, 1.616], [6.643, 7.158, 1.11], [2.293, 8.484, 5.117], [1.405, 3.118, 8.459], [6.935, 7.733, 4.833], [2.442, 1.341, 1.131], [7.278, 10.588, 1.39], [6.001, 2.068, 7.275], [8.197, 6.716, 2.894], [4.956, 2.797, 2.242], [3.406, 3.474, 5.397], [5.513, 5.144, 10.126]], "Ta": [[3.171, 3.03, 1.833], [9.326, 3.609, 1.075], [6.181, 6.894, 3.134], [3.16, 9.929, 0.477], [2.672, 4.468, 9.004], [0.324, 9.902, 7.908], [8.21, 8.705, 5.759], [4.758, 6.95, 0.037], [0.651, 8.792, 4.312], [4.894, 3.626, 6.55], [8.105, 5.092, 6.868], [9.886, 6.136, 3.54]], "Ti": [[5.545, 10.474, 3.061], [6.444, 3.197, 3.372], [0.717, 1.098, 5.33], [10.21, 9.449, 0.259], [3.457, 9.949, 5.992], [0.901, 1.05, 2.089], [0.041, 6.544, 8.6], [7.336, 0.689, 10.374], [2.806, 6.776, 6.377], [7.744, 1.512, 7.008], [8.434, 6.664, 0.864], [6.713, 3.873, 10.049], [7.896, 8.22, 8.74], [4.768, 1.297, 8.804], [1.954, 3.986, 4.473], [8.517, 0.33, 2.924], [10.509, 2.162, 8.784], [5.177, 8.966, 8.165], [3.147, 6.647, 2.832], [9.531, 3.29, 4.579]]}}, "run_times": ["melt and quench on the learned potential PET-MAD-S 1.6 (99 atoms): 8,583 s on 4 vCPUs (AMD EPYC).", "r²SCAN+rVV10 relaxation in VASP, 6 runs (99 to 102 atoms): 560 to 1,767 s each on 16 vCPUs (AMD EPYC).", "r²SCAN response to a field in VASP, 4 runs (99 to 102 atoms): 986 to 2,922 s each on 16 vCPUs (AMD EPYC, Intel Xeon).", "r²SCAN+rVV10 force constants in VASP, 4 runs (99 to 102 atoms): 623 to 1,098 s each on 16 vCPUs (AMD EPYC).", "r²SCAN+rVV10 elastic constants in VASP, 6 runs (99 to 102 atoms): 1,019 to 1,779 s each on 16 vCPUs (AMD EPYC, Intel Xeon).", "HSE06 levels in VASP, 4 runs (99 to 102 atoms): 227 to 350 s each on 16 vCPUs (AMD EPYC, Intel Xeon).", "r²SCAN optical spectrum in VASP, 4 runs (99 to 102 atoms): 631 to 939 s each on 16 vCPUs (AMD EPYC).", "melt and quench on the learned potential PET-MAD-S 1.6 (with VASP's single points, to correct its pressure), 5 runs (99 to 102 atoms): 3,516 to 11,050 s each on 4 vCPUs (AMD EPYC, Intel Xeon)."]}